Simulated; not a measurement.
{"formula": "C10H16N8O3", "space_group": "I4_1", "property": "spin–orbit splittings at the band edges", "method": {"name": "r²SCAN with spin–orbit coupling", "program": "dft", "known_error": "In our tests on 11 semiconductors with no atom heavier than tellurium, r²SCAN's split-off energies were typically 5% under the measured ones (in Carrier and Wei, arXiv:cond-mat/0403409), while its gaps are usually too narrow, and its spin splittings have had only one test against measurement (Sakano et al., arXiv:1205.3005)."}, "notes": ["The bands, and so the gap, were made self-consistent with spin–orbit coupling, with no atom moved.", "Coordinates of k are in the reciprocal axes of the conventional cell.", "The remaining notes are on the crystal's structure and ground state.", "In a crystal of molecules, the gap in r²SCAN+rVV10 was typically 35 to 45% narrower than by G₀W₀ in our tests."], "structure": {"cell": {"a": 9.565, "c": 13.747}, "sites": [["C", "8b", 0.002, 0.2151, -0.0064], ["C", "8b", 0.0286, 0.0696, 0.7437], ["C", "8b", 0.051, 0.2928, 0.7533], ["C", "8b", 0.0614, 0.804, 0.0945], ["C", "8b", 0.1837, 0.2401, 0.75], ["H", "8b", 0.0061, 0.9197, 0.3609], ["H", "8b", 0.0196, 0.4004, 0.7593], ["H", "8b", 0.0403, 0.6763, 0.481], ["H", "8b", 0.061, 0.1219, 0.9731], ["H", "8b", 0.0796, 0.7693, 0.9396], ["H", "8b", 0.0758, 0.7143, 0.2824], ["H", "8b", 0.1707, 0.7865, 0.4607], ["H", "8b", 0.212, 0.2856, 0.4998], ["O", "4a", 0, 0, 0.3171], ["O", "8b", 0.009, 0.7485, 0.1669], ["N", "8b", 0.0453, 0.8125, 0.749], ["N", "8b", 0.0801, 0.7467, 0.4323], ["N", "8b", 0.0981, 0.3311, -0.0068], ["N", "8b", 0.1131, 0.6734, 0.3463]], "relaxed_in": "r²SCAN+rVV10", "starting_structure": "a measured one from the Crystallography Open Database"}, "values": {"r²SCAN_gap_without_the_coupling_eV": 3.41, "r²SCAN_gap_with_the_coupling_eV": 3.41, "valence_top_at": "zone-boundary point k = (0, 0, 1)", "conduction_bottom_at": "Γ", "valence_spin_splitting_meV": 0, "valence_spin_splitting_coefficient_α_eV_Å": "under 0.05", "conduction_spin_splitting_meV": 0, "conduction_spin_splitting_coefficient_α_eV_Å": "under 0.05"}, "ground_state": {"method": "r²SCAN+rVV10", "program": "dft", "energy_above_hull_meV_per_atom": 204, "magnetic_order": "none"}, "notes_on_the_results": {"notes": ["Without the coupling, neither edge is a threefold level that lies clear of the other bands, so no split-off energy is given.", "Spins at the valence edge: the band's two branches lie within 1 meV of each other. Near the zone-boundary point k = (0, 0, 1) they have no splitting that is linear in k, or one with a coefficient under 0.05 eV Å.", "Spins at the conduction edge: the band's two branches lie within 1 meV of each other. Near Γ they have no splitting that is linear in k, or one with a coefficient under 0.05 eV Å.", "The remaining notes are on the crystal's structure and ground state.", "Its volume ends 7% smaller than in the measured structure from which it began. The calculation leaves out thermal and zero-point expansion."]}, "run_times": {"this_property": ["r²SCAN single point, 2 runs (74 atoms): 10 s (16 k-points) and 27 s (4×4×4 k-mesh) on 16 vCPUs (Intel Xeon).", "r²SCAN single point with band energies, 2 runs (74 atoms, 16 k-points): 18 s (bands at 12 k-points) and 37 s (bands at 34 k-points) on 16 vCPUs (Intel Xeon).", "r²SCAN+SOC single point with band energies (74 atoms, 16 k-points, with a search for the band edges over many further k-points): 2.0 min on 16 vCPUs (Intel Xeon).", "Together these used 57 vCPU-minutes."]}}